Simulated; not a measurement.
{"formula": "Co2As2O5", "space_group": "P-1", "property": "band gap and magnetic moments under pressure", "method": {"name": "r²SCAN+U (U = 2.3 eV on Co), from cells of slightly less and more volume with the shape and atoms relaxed, at 0 K", "program": "dft", "known_error": "In our tests of r²SCAN on nine mostly stiff crystals without moments, the gap's dE/d ln V was on average 1.0 eV from the measured one and its dE/dP 7 meV per GPa, though a soft crystal's error per GPa can be many times that, and those tests say nothing of a magnet's slopes."}, "notes": ["The remaining notes are on the crystal's structure and ground state.", "In our tests on oxides, the gap in r²SCAN with a U missed measured ones by 0.5 eV on average, and was about as often too wide as too narrow.", "r²SCAN+U can choose the wrong magnetic order, or give one to a crystal that really has none."], "caution": "Some of these results are doubtful; see the notes after them.", "structure": {"cell": {"a": 6.265, "b": 9.307, "c": 9.311, "alpha": 65.97, "beta": 78.62, "gamma": 81.98}, "sites": [["Co", "2i", 0.1023, 0.1567, 0.4135], ["Co", "2i", 0.1755, 0.5428, 0.734], ["Co", "2i", 0.3584, 0.3681, 0.0579], ["Co", "2i", 0.4021, 0.8458, 0.6089], ["As", "2i", 0.1131, 0.7476, 0.9642], ["As", "2i", 0.2373, 0.1696, 0.7208], ["As", "2i", 0.2732, 0.9874, 0.2251], ["As", "2i", 0.2851, 0.4908, 0.3906], ["O", "2i", 0.0887, 0.3873, 0.3678], ["O", "2i", 0.1161, 0.7574, 0.7667], ["O", "2i", 0.1267, 0.358, 0.9433], ["O", "2i", 0.1901, 0.9067, 0.4366], ["O", "2i", 0.2749, 0.3781, 0.6086], ["O", "2i", 0.3218, 0.5941, 0.0252], ["O", "2i", 0.3225, 0.0916, 0.571], ["O", "2i", 0.3749, 0.156, 0.2351], ["O", "2i", 0.4778, 0.6106, 0.6671], ["O", "2i", 0.4827, 0.1259, 0.8047]], "relaxed_in": "r²SCAN+U (U = 2.3 eV on Co)", "starting_structure": "a calculated one from the Materials Project"}, "values": {"gap_slope_with_pressure_meV_per_GPa": 12.2, "gap_slope_with_log_volume_eV": -0.51, "least_direct_gap_slope_with_log_volume_eV": -0.5, "log_moment_slope_with_log_volume": 0.01, "hydrostatic_bulk_modulus_GPa": 41.7}, "ground_state": {"method": "r²SCAN+U", "program": "dft", "energy_above_hull_meV_per_atom": 0, "band_gap_eV": 2.8, "magnetic_order": "ferrimagnetic", "kind_of_order_is_decided_in_this_method": false}, "notes_on_the_results": {"notes": ["With 2% less and more volume (steps of 0.02 in ln V), and the shape and atoms relaxed, in the same magnetic order, the pressure changes by +0.88 and −0.79 GPa, which is a bulk modulus of 41.7 GPa. Each 1% of volume changes a by 0.12%, b by 0.45% and c by 0.65%, and the angles too.", "The r²SCAN+U gap changes by +12 meV when squeezed and by −8 meV when stretched, so dE/d ln V is −0.51 eV and dE/dP is 12.2 meV per GPa.", "The least direct gap changes by +12 meV when squeezed and by −8 meV when stretched, so its dE/d ln V is −0.50 eV and its dE/dP is 12.0 meV per GPa.", "The integral of the spin density's size, which is 0.66 μB per atom, changes by −0.03% when squeezed and by +0.03% when stretched, so d ln m/d ln V is 0.01. The net moment doesn't change.", "A slope of under 1 eV in the volume is within the method's error, so even its sign is unsure.", "The remaining notes are on the crystal's structure and ground state.", "The magnetic order is undecided, since the lowest states are too close to rank with confidence.", "The gap depends on the order: in r²SCAN+U and on the same k-points, another state, with opposed spins and no net moment, has a gap that is 0.12 eV wider."]}, "run_times": {"this_property": ["r²SCAN+U relaxation in a fixed cell, 11 runs (36 atoms, 80 k-points, spin-polarised): from 4.1 min (4 steps) to 11 min (6 steps) on 16 vCPUs (AMD EPYC), summing to 67 min.", "r²SCAN+U single point with band energies, 3 runs (36 atoms, 80 k-points, bands at 82 k-points, spin-polarised): 2.0 to 2.4 min each on 16 vCPUs (AMD EPYC), summing to 6.4 min.", "Together these used 20 vCPU-hours."]}}